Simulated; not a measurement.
{"formula": "Co7NiSi16", "space_group": "Fm-3m", "property": "surface energy and work function", "of": {"face": "(1 0 0)", "termination": "half a plane of Co, with 8 Si at 1.32 Å beneath it as cut"}, "method": {"name": "r²SCAN on a slab", "program": "dft", "known_error": "In our r²SCAN tests, work functions were 0.2 eV too low on average and up to 0.7 (37 faces of 16 crystals), and five elements' mean surface energies within 21% of measurement; compounds' are untested."}, "notes": ["The slab has no spin, so any moment that Co would take up at the face is left out.", "The surface stress is rough: in our test on one face of a metal, it went from 0.8 to 1.9 N/m with the mesh and the thickness.", "The cut leaves half of one plane on each side, and a face that ends in a whole plane can have very different values.", "The cut breaks 28.3 Co–Si (2.30 Å) and 14.1 Si–Si (2.65 Å) bonds per nm², for the two new faces together.", "The slab is bare and stoichiometric. A learned potential (PET-OMat) chose its cut and starting positions, from which r²SCAN relaxed it. A reconstruction may have been missed, and no other thickness was tried."], "structure": {"cell": {"a": 10.639}, "sites": [["Co", "4a", 0, 0, 0], ["Co", "24d", 0, 0.25, 0.25], ["Ni", "4b", 0.5, 0.5, 0.5], ["Si", "32f", 0.1248, 0.1248, 0.1248], ["Si", "32f", 0.3737, 0.3737, 0.3737]], "relaxed_in": "r²SCAN", "starting_structure": "an ordered model of a disordered alloy, made by putting other elements into a structure from the Materials Project or the Crystallography Open Database and relaxing it with the learned potential PET-OMat", "slab": {"atoms": 48, "thickness_A": 10.6, "surface_cell": {"a": 7.52, "b": 7.52, "gamma": 90.0}}}, "values": {"surface_energy_J_per_m2": 2.53, "work_function_eV": 4.17, "tensile_surface_stress_averaged_over_directions_N_per_m": 0.8, "outer_atoms_move_out_from_slab_middle_A": {"Co": -0.18}}, "ground_state": {"method": "r²SCAN", "program": "dft", "energy_above_hull_meV_per_atom": 0, "magnetic_order": "none"}, "notes_on_the_results": {"notes": ["Another cut of this face gives 2.56 J/m², as the mean of its two sides."]}, "run_times": {"this_property": ["The learned potential PET-OMat, first guess at the structure, which DFT may not use (24 atoms): 10 s on 4 vCPUs (Intel Xeon).", "The learned potential PET-OMat, screening and relaxations of candidate slabs, 4 runs: from 29 s (at most 112 atoms, 1 face) to 2.2 min (at most 200 atoms, 4 faces) on 16 vCPUs, summing to 4.3 min.", "r²SCAN relaxation in a fixed cell (48 atoms, 25 k-points, cell with vacuum, 4 steps): 58 s on 4 vCPUs (AMD EPYC 9R45).", "r²SCAN relaxation in a fixed cell, 3 runs (cell with vacuum): from 24 s (48 atoms, 25 k-points, 4 steps) to 3.2 min (72 atoms, 20 k-points, 7 steps) on 16 vCPUs, summing to 4.1 min.", "r²SCAN single point, 3 runs: from 97 s (24 atoms, 704 k-points) to 5.5 min (48 atoms, 64 k-points, cell with vacuum) on 4 vCPUs, summing to 9.8 min.", "r²SCAN single point (72 atoms, 48 k-points, cell with vacuum): 5 s on one H100 GPU.", "r²SCAN single point, 3 runs: from 32 s (48 atoms, 64 k-points, cell with vacuum) to 56 s (24 atoms, 832 k-points) on 16 vCPUs, summing to 2.2 min.", "Together these used 3.6 vCPU-hours and 5 s of an H100.", "These runs were for 4 cuts of its faces together."]}}